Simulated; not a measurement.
{"material": "amorphous Si₆₆Al₃₄ oxynitride with 45% N", "nominal_atomic_percent": {"Al": 13.63, "N": 26.96, "O": 32.95, "Si": 26.46}, "how_its_cells_were_made": "The learned potential PET-MAD-S 1.6 cooled 6 melts of about 99 atoms (starting temperature 3700 to 4300 K) at 81 to 94 K/ps, with its pressure corrected to DFT's, to 45% of their starting temperature, and then to 300 K in a few ps. VASP, in r²SCAN+rVV10 without spin, then relaxed each glass's atoms and volume at 0 K. Springs kept the hot anions from pairing. So fast a quench leaves more disorder than a real glass has, and the composition may really crystallise or unmix.", "cell": "Number 1 of 6. One cell's values scatter about the glass's.", "atoms_in_the_cell": {"Al": 13, "N": 27, "O": 33, "Si": 27}, "structure": {"method": "A learned potential's quench, last relaxed in r²SCAN+rVV10 by our DFT code.", "cubic_cell_side_angstrom": 10.394, "positions_angstrom": {"Al": [[7.57, 0.51, 7.77], [4.56, 3.51, 3.17], [8.04, 9.83, 5.13], [6.99, 2.75, 2.4], [3.13, 9.75, 3.5], [3.9, 1.75, 9.74], [2.32, 4.33, 0.08], [6.42, 6.79, 9.2], [10.34, 6.05, 1.4], [6.3, 5.65, 3.1], [6.02, 0.64, 4.34], [7.56, 10.28, 1.68], [9.97, 9.49, 7.46]], "N": [[6.74, 5.08, 9.76], [6.68, 0.23, 9.33], [3.48, 8.69, 1.98], [7.08, 0.93, 5.89], [2.66, 8.24, 7.46], [5.92, 4.21, 1.98], [9.04, 4.55, 8.12], [10.33, 8.07, 8.62], [1.14, 5.87, 7.38], [0.75, 3.03, 7.16], [9.28, 5.75, 0.05], [2.01, 9.27, 4.89], [4.02, 10.32, 10.08], [8.38, 2.83, 10.38], [9.22, 0.19, 0.9], [0.36, 2.46, 1.79], [0.05, 5.01, 3.11], [5.62, 8.4, 7.95], [6.89, 8.35, 5.29], [2.82, 0.74, 2.29], [3.98, 5.05, 0.14], [1.17, 0.11, 7.32], [5.02, 7.61, 10.34], [5.38, 2.7, 10.08], [2.73, 3.56, 2.84], [4.42, 7.1, 5.6], [5.57, 7.29, 2.99]], "O": [[3.27, 2.12, 8.17], [4.34, 6.24, 8.22], [5.64, 2.15, 3.57], [0.5, 2.95, 4.52], [3.86, 0.07, 6.57], [0.93, 4.23, 9.53], [0.3, 9.55, 2.89], [2.67, 2.58, 0.41], [6.83, 1.41, 1.31], [9.75, 9.49, 5.43], [7.48, 10.32, 3.47], [8.13, 9.18, 7.29], [7.28, 6.47, 7.29], [8.48, 2.99, 3.25], [2.65, 4.53, 5.6], [2.65, 6.17, 3.71], [0.41, 1.66, 9.57], [5.05, 2.53, 6.31], [10.28, 7.38, 4.08], [4.92, 4.89, 4.28], [1.64, 5.52, 1.34], [1.41, 9.74, 0.46], [7.18, 3.99, 6.1], [4.84, 9.66, 4.2], [2.68, 2.01, 5.52], [7.78, 7.83, 9.65], [6.18, 9.27, 1.18], [7.13, 2.29, 8.08], [9.2, 5.56, 5.66], [10.0, 7.88, 1.0], [2.25, 6.98, 9.7], [9.31, 0.81, 7.77], [8.0, 5.96, 3.39]], "Si": [[5.5, 4.28, 0.23], [2.39, 9.67, 6.55], [3.79, 6.52, 9.78], [5.02, 8.13, 1.64], [9.41, 6.02, 4.14], [9.3, 7.37, 9.81], [6.97, 8.08, 6.93], [4.2, 7.58, 7.26], [2.1, 2.21, 1.93], [3.73, 1.69, 6.72], [9.76, 1.81, 0.42], [6.84, 1.86, 9.97], [0.44, 1.51, 7.94], [10.05, 3.23, 3.16], [1.61, 3.22, 5.71], [1.43, 7.23, 8.24], [1.88, 5.03, 2.89], [0.43, 4.53, 8.03], [6.65, 2.51, 6.55], [8.17, 5.09, 6.81], [2.96, 9.95, 0.97], [0.06, 9.49, 1.28], [8.36, 4.49, 9.71], [5.43, 8.06, 4.5], [3.62, 5.69, 4.95], [0.46, 8.89, 4.35], [5.48, 9.46, 9.73]]}}, "density": {"method": "The volume that VASP's r²SCAN+rVV10 gave after the learned potential's quench.", "known_error": "It was 4% from the measured density (root mean square) in 45 oxide glasses and dense films.", "g_per_cm3": 2.98}, "thermal_conductivity": {"method": "Calculated by the harmonic theory of Allen and Feldman, in r²SCAN+rVV10 without spin, by our plane-wave PAW DFT code. That relaxed the cell's atoms again at its volume, to 0.003 eV/Å, and found its force constants by perturbation theory, at 500 eV and Γ. They were interpolated to 4×4×4 wavevectors, with the long-ranged forces of the Born charges. A mode's diffusivity sums its couplings to the others by the heat flux, and we gave that sum's delta function a Gaussian's standard deviation of 1.7 meV, which is four spacings of the lower half of the modes. The modes have Bose–Einstein statistics, and the structure is frozen at every temperature. Anharmonicity, the long free paths of sound waves, any electrons' heat and a film's interfaces are left out.", "known_error": "It usually reads low, and it failed its check on films. For about 55 bulk oxide glasses at room temperature, it gave a median 0.8 of the measured value, and 0.65 to 1.1 for eight in ten. About a quarter of those were measured as diffusivities, which we multiplied by our own heat capacities. For 19 oxide and nitride films the median was 0.8 too, but that range was 0.5 to 1.6, and it predicted the changes between one laboratory's films no better than assuming none. In–Zn and In–Ga–Zn oxides read 0.45 to 0.75, and no oxide of Hf or Zr could be checked. Other temperatures are nearly unchecked, and the cold values can be much lower still, as Si₃N₄'s was at 100 K.", "cautions": ["Some of these results are doubtful; see the notes after them."], "at_300_k_w_per_m_k": 1.34, "along_x_y_and_z_at_300_k_w_per_m_k": [1.43, 1.38, 1.21], "by_temperature_w_per_m_k": {"100 K": 0.512, "150 K": 0.811, "200 K": 1.04, "250 K": 1.21, "300 K": 1.34, "400 K": 1.51, "500 K": 1.62, "600 K": 1.69}, "notes_on_the_results": {"cautions": ["In this cell, halving or doubling the Gaussian changes the value at 100 K by 15%."]}}, "dielectric_response": {"method": "Perturbation theory in r²SCAN+rVV10 by our DFT code, on a shifted 2×2×2 mesh, with the ions' part from the harmonic modes at Γ. One soft mode can dominate that part in a cell.", "known_error": "These weren't themselves checked against measurements. In 356 oxide cells both constants were a median 2% above those of a method in VASP, whose static constant erred by about 25% against measured oxides. That one was 1.6 to 1.8 times too high for five of nine films with much La or Zr, and only 0.4 to 0.6 of the four highest measured constants, those of Nb₂O₅, SrTa₂O₆, LaLuO₃ and a bismuth borate.", "electronic_dielectric_constant": 3.27, "static_dielectric_constant": 7.55, "mean_born_charges_e": {"Al": 2.79, "N": -2.26, "O": -1.93, "Si": 3.27}}, "run_times": ["r²SCAN+rVV10 relaxation, perturbation theory with a field and Allen–Feldman sums in our DFT code (100 atoms): 372 s on 16 vCPUs (AMD EPYC)."]}